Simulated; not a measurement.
{"formula": "Y3In5S12", "space_group": "P2_1/m", "property": "orbital make-up of the electronic states", "method": {"name": "r²SCAN, with Löwdin's projections of the states", "program": "our DFT code", "known_error": "In our tests on 61 crystals, our DFT code and VASP agreed within 0.05 eV on a centre and 1 point on a share nine times in ten, but another choice of orbitals often changes a share by 10 to 60% of itself, and typically moves a centre by 0.1 eV, or by 0.3 for an early metal's d and 0.7 for a metal's p."}, "notes": ["Our DFT code projects the states on free atoms' orbitals, made orthogonal by Löwdin's method, and our own script averages over energy, so counts and shares are approximate.", "A shell's centre is the mean energy of the middle 80% of its filled states, over all its element's atoms, and its marks are the means around their 10% and 90% points. Its count includes its share of the bonds, so a formally empty shell has one too.", "Energies are from the valence-band top, and states are counted down to −17 eV. A shell may have gaps between its marks, so its centre is a mean and needn't be a level. Weight in a distant band can pull a mark far out, and the centre too.", "The shares of the highest filled and the lowest empty state are means over any states that are degenerate with them. Those within 0.3 eV can differ, since a flatter band nearby can outweigh that state.", "The rest of the states lies in shells that aren't named, such as most elements' outer s, or in no orbital, as between the atoms. Most metals' empty p shells aren't projected on, so their neighbours' counts and shares take in part of that weight.", "The d shell of Y is wide enough to take in part of the neighbours' states, so its weight in the filled states can be too high.", "These states are calculated without spin–orbit coupling, which would split In 5p.", "The remaining notes are on the crystal's structure and ground state.", "The gap in r²SCAN is typically 20 to 30% too narrow, by our tests."], "values": {"filled_shells": {"Y 4d": {"electrons_per_atom": 1.7, "centre_eV": null, "lower_mark_eV": null, "upper_mark_eV": -0.8}, "In 5s": {"electrons_per_atom": 0.9, "centre_eV": -6.09, "lower_mark_eV": -12.6, "upper_mark_eV": -3.3}, "In 5p": {"electrons_per_atom": 1.5, "centre_eV": null, "lower_mark_eV": null, "upper_mark_eV": -1.7}, "S 3p": {"electrons_per_atom": 4.7, "centre_eV": -2.12, "lower_mark_eV": -4.6, "upper_mark_eV": -0.6}}, "shares_within_0.3_eV_of_the_valence_band_top_percent": {"S 3p": 92, "Y 4d": 3, "In 5p": 1, "In 5s": 1, "the rest": 3}, "shares_within_0.3_eV_of_the_conduction_band_bottom_percent": {"Y 4d": 34, "In 5s": 30, "S 3p": 21, "In 5p": 3, "the rest": 11}, "shares_of_the_highest_filled_state_percent": {"S 3p": 94, "In 5p": 1, "Y 4d": 1, "In 5s": 1, "the rest": 3}, "shares_of_the_lowest_empty_state_percent": {"Y 4d": 43, "In 5s": 27, "S 3p": 14, "In 5p": 4, "the rest": 12}}, "structure": {"cell": {"a": 10.954, "b": 3.889, "c": 21.321, "beta": 96.06}, "sites": [["Y", "2e", 0.0294, 0.25, 0.4119], ["Y", "2e", 0.7131, 0.25, 0.7149], ["Y", "2e", 0.9149, 0.25, 0.2352], ["In", "2e", 0.2396, 0.25, 0.9413], ["In", "2e", 0.3507, 0.25, 0.6666], ["In", "2e", 0.5446, 0.25, 0.1745], ["In", "2e", 0.6509, 0.25, 0.527], ["In", "2e", 0.8339, 0.25, 0.8859], ["S", "2e", 0.0602, 0.25, 0.8591], ["S", "2e", 0.1347, 0.25, 0.038], ["S", "2e", 0.1647, 0.25, 0.2106], ["S", "2e", 0.2785, 0.25, 0.3875], ["S", "2e", 0.2918, 0.25, 0.7827], ["S", "2e", 0.4215, 0.25, 0.5526], ["S", "2e", 0.4866, 0.25, 0.2903], ["S", "2e", 0.6073, 0.25, 0.8424], ["S", "2e", 0.6206, 0.25, 0.0623], ["S", "2e", 0.7989, 0.25, 0.3491], ["S", "2e", 0.8759, 0.25, 0.5087], ["S", "2e", 0.9633, 0.25, 0.6842]], "relaxed_in": "r²SCAN", "starting_structure": "a calculated one from the Materials Cloud three-dimensional crystals database, as copied in the data set Massive Atomic Diversity"}, "ground_state": {"method": "r²SCAN", "program": "our DFT code", "energy_above_hull_meV_per_atom": 11, "magnetic_order": "none"}, "notes_on_the_results": {"notes": ["Part of Y 4d lies far down, among the s bands, which pull its lower mark down to −11.6 eV, and can pull its centre too, which comes out at −3.30 eV, so neither is given as a value.", "Part of In 5p lies far down, among the s bands, which pull its lower mark down to −12.6 eV, and can pull its centre too, which comes out at −5.88 eV, so neither is given as a value."]}, "run_times": {"this_property": ["Our DFT code, r²SCAN single point with density of states (40 atoms, 63 k-points, 210-point k-mesh for the density of states): 4.3 min on 16 vCPUs (AMD EPYC)."]}}